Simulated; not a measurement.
{"formula": "NiCo2AsO6", "space_group": "R3", "property": "magnetic ordering temperature, exchange couplings and magnons", "method": {"name": "r²SCAN+U (U = 2.4 eV on Ni and 2.3 eV on Co) fit to collinear orders' energies, with a classical Monte Carlo", "program": "The DFT code and UppASD 6.0.2", "known_error": "On oxides and fluorides with a U it was mostly too low, and came within a quarter of the measured ordering temperature for 7 of 9 in our first test but only 1 of 11 in a second, where it gave 0.1 to 2 times the measured one, and it was far too high for a ferromagnetic iodide."}, "notes": ["The couplings are from the energies of collinear orders, with the relaxed crystal held. 17 runs were made, in cells of up to 20 atoms. The k-meshes have 50 to 100 points.", "The Curie–Weiss temperature is much rougher than an ordering temperature, and can have the wrong sign where couplings compete.", "A coupling's neighbours are the number of such pairs that an atom of its first site has, on average.", "With a U the couplings and magnons may still be too strong. Classical spins order too low, which can hide that in the temperature.", "An element's sites are numbered as they come in the structure.", "The remaining notes are on the crystal's structure and ground state.", "In our tests on oxides, the gap in r²SCAN with a U missed measured ones by 0.5 eV on average, and was about as often too wide as too narrow.", "r²SCAN+U can choose the wrong magnetic order, or give one to a crystal that really has none."], "caution": "Some of these results are doubtful; see the notes after them.", "values": {"neel_temperature_K": 25, "mean_field_temperature_K": 34, "curie_weiss_temperature_K": -1.4, "model_keeps_the_order": true, "magnon_bandwidth_meV": null, "mean_spins_with_what_they_induce_μB": {"Ni": 2.0, "Co2": 3.0}, "chief_couplings": [{"pair": "Ni–Co2", "distance_Å": 2.93, "neighbours": 3, "spins": "parallel", "J_meV": 0.52}, {"pair": "Ni–Co2", "distance_Å": 3.82, "neighbours": 1, "spins": "opposed", "J_meV": -1.51}, {"pair": "Ni–Co2", "distance_Å": 5.71, "neighbours": 3, "spins": "parallel", "J_meV": 0.36}, {"pair": "Ni–Co2", "distance_Å": 6.02, "neighbours": 3, "spins": "opposed", "J_meV": -1.74}, {"pair": "Ni–Ni", "distance_Å": 4.9, "neighbours": 6, "spins": "parallel", "J_meV": 0.34}, {"pair": "Co2–Co2", "distance_Å": 5.37, "neighbours": 6, "spins": "opposed", "J_meV": 0.35}, {"pair": "Co2–Co2", "distance_Å": 7.27, "neighbours": 6, "spins": "opposed", "J_meV": 0.32}]}, "structure": {"cell": {"a": 4.903, "c": 13.697}, "sites": [["Ni", "3a", 0, 0, 0], ["Co", "3a", 0, 0, 0.1985], ["Co", "3a", 0, 0, 0.721], ["As", "3a", 0, 0, 0.5173], ["O", "9b", 0.006, 0.375, 0.7815], ["O", "9b", 0.0401, 0.6813, 0.2666]], "relaxed_in": "r²SCAN+U (U = 2.4 eV on Ni and 2.3 eV on Co)", "starting_structure": "a calculated one from the Alexandria database"}, "ground_state": {"method": "r²SCAN+U", "program": "dft", "energy_above_hull_meV_per_atom": 41, "magnetic_order": "antiferromagnetic"}, "notes_on_the_results": {"notes": ["They are fitted to E = −Σ J e·e over pairs of unit vectors, so a positive J favours parallel spins. There are 10 couplings, out to 7.3 Å, which take in those of longer bonds. Of the couplings, 3 are too small to tell from none, and taken as none. The fit has no separate term for 2 bonds within that reach, the shortest at 6.22 Å, so their couplings are either missing or taken in by others. The fit misses the energies by 0.16 meV per spin, where those energies span 9.4 meV per spin. So large a misfit could hide weak couplings that matter, so the results are rough.", "All of one atom's couplings add up to: Ni +11.4, Co2 +5.39 meV. In such a sum each counts as positive where it favours this order. In the model, parallel spins lie 4.7 meV per spin above this order, with the structure held.", "Cooled in UppASD, the model ends in a spiral or canted state, 0.01 meV per spin below this order. That gain is only 0.1% of the cooled state's energy. In that state the Co2–Co2 pairs at 5.37 Å that are opposed in this order have a mean cosine of −0.77, and the Co2–Co2 pairs at 7.27 Å that are opposed in this order have a mean cosine of −0.77. That is so near to this order that it counts as the same.", "Since this order isn't stable in the model, it has no magnons.", "With the same couplings, quantum spins that all had one S would have mean-field and Curie–Weiss temperatures (S + 1)/S times as large as these classical ones. But the model's moments differ in size, and if the real spins do too, no such factor holds."]}, "run_times": {"this_property": ["r²SCAN+U single point, 7 runs (spin-polarised): from 15 s (10 atoms, 100 k-points) to 36 s (20 atoms, 50 k-points) on 4 vCPUs (AMD EPYC), summing to 3.3 min.", "r²SCAN+U single point, 10 runs (20 atoms, 60 k-points, spin-polarised): 28 to 40 s each on 16 vCPUs (AMD EPYC), summing to 5.5 min.", "UppASD, classical Heisenberg Monte Carlo temperature scan with the model's ground state (4 spins and 38 couplings per cell, supercells of some thousands of spins): 23 s on 16 vCPUs (Intel Xeon).", "Together these used 1.8 vCPU-hours."]}}